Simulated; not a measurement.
{"formula": "Sr9Cu2Zn4O14", "space_group": "C2/m", "property": "point defect", "of": {"defect": "Sr vacancy", "site": ["Sr", "4i", 0.1934, 0, 0.0703]}, "method": {"name": "r²SCAN supercell at one k-point, searched from several starting structures in PBEsol, corrected for its size, and set against HSE06's band edges", "program": "VASP 6.6.1, with our DFT code for the band edges and the permittivity, and pydefect 0.10.1 for the correction", "known_error": "This sort of defect wasn't checked systematically, but donors' levels deeper than 0.1 eV were 0.4 eV from measured ones on average, and anion vacancies' 0.6 eV, and localised holes were up to 0.8 eV too deep; formation energies were 0.5 eV off for Schottky and Frenkel pairs, nearly all in halides, and a like calculation of neutral oxygen vacancies was 0.8 eV off."}, "notes": ["At a charge of 0 or above, the vacancy's holes can bond the anions around it in many ways. So further starting structures brought those anions together, or moved one towards the empty site. The most promising new structures, if any, were also relaxed in r²SCAN, and count where it finds them clearly lower. A still lower one isn't ruled out.", "The remaining notes are on the crystal's structure and ground state.", "r²SCAN binds monovalent Cu in oxides too weakly against divalent Cu and the metal, by about 0.1 eV for each Cu atom in our test against measurement. So it makes Cu₂O unstable against CuO and Cu, though the real one is stable.", "r²SCAN puts Cu's and Ag's filled d levels too high, so such a compound's gap is typically 0.8 to 1.5 eV too narrow, and can close."], "caution": "Some of these results are doubtful; see the notes after them.", "structure": {"cell": {"a": 22.109, "b": 3.614, "c": 11.298, "beta": 98.62}, "sites": [["Sr", "2a", 0, 0, 0], ["Sr", "4i", 0.0096, 0, 0.3087], ["Sr", "4i", 0.1866, 0, 0.3977], ["Sr", "4i", 0.1862, 0, 0.7251], ["Sr", "4i", 0.1934, 0, 0.0703], ["Cu", "4i", 0.3933, 0, 0.1238], ["Zn", "4i", 0.3899, 0, 0.7972], ["Zn", "4i", 0.3975, 0, 0.4616], ["O", "4i", 0.0811, 0, 0.5906], ["O", "4i", 0.0936, 0, 0.1437], ["O", "4i", 0.2974, 0, 0.7689], ["O", "4i", 0.3033, 0, 0.4297], ["O", "4i", 0.3095, 0, 0.0986], ["O", "4i", 0.4114, 0, 0.6355], ["O", "4i", 0.4748, 0, 0.1497]], "relaxed_in": "r²SCAN", "starting_structure": "a measured one from the Crystallography Open Database"}, "values": {"host_band_gap_eV": 3.63, "stable_charges": [0, -1, -2], "further_charges_may_be_stable": true, "transition_levels": [{"charges": "0/-1", "above_valence_band_eV": null, "below_conduction_band_eV": null}, {"charges": "-1/-2", "above_valence_band_eV": 1.41, "below_conduction_band_eV": 2.22, "kind": "hole localised at the defect"}], "formation_energy_with_fermi_level_at_valence_band_top_eV": {"0": null, "-1": 4.12, "-2": 5.54}, "formation_energy_with_fermi_level_in_mid_gap_eV": 1.9, "growth_for_these_energies": {"favours_the_defect": "most", "chemical_potentials_from_elements_at_0_K_eV": {"Sr": -3.95}, "in_equilibrium_with": ["elemental Cu", "solid SrO from the Materials Project", "solid Sr₂CuO₃ from the Materials Project"]}, "unpaired_electrons": {"-1": 1, "-2": 0}, "capture_of_a_carrier": {"charge_before": -1, "captures": "electron", "zero_phonon_line_eV": 2.22, "relaxation_energy_eV": 0.77, "mean_phonon_energy_meV": 55, "huang_rhys_factor": 13.9, "classical_barrier_to_nonradiative_capture_eV": 0.69, "emission_peak_if_radiative_eV": 1.45, "emission_width_at_300_K_eV": 0.55}}, "ground_state": {"method": "r²SCAN", "program": "our DFT code", "energy_above_hull_meV_per_atom": 2, "magnetic_order": "none"}, "notes_on_the_results": {"notes": ["Charges from +2 to −2 were calculated, in a supercell of 87 atoms whose images lie 10.8 Å apart. There, at one mean-value k-point, away from Γ, VASP relaxed 31 defect structures with PBEsol, and then, with r²SCAN, the best at each charge that the defect held. A relaxation stops, often at its first step in the second functional, once it is predicted to gain under 4 meV more in the first or 8 meV in the second, and that gain is counted. One that runs out of steps may have up to 50 meV left. The size correction (after Kumagai and Oba) uses a static permittivity of 12.0 to 13.2 by axis. Of three sites it is on the one that is lowest at a charge of −2, by 0.30 and 0.33 eV in PBEsol. Its other charges were started only there, and on another site its levels may differ. Of the five sites that Sr has, only three were calculated.", "Aligned by the mean electrostatic potential, HSE06's valence-band top lies 1.03 eV below r²SCAN's, and its conduction-band bottom 0.26 eV above r²SCAN's, whose gap is 2.34 eV with the supercell's settings. Unless it is said below, a deep level stays put while those edges move, so its depth changes by that edge's shift.", "The level (0/−1) isn't given: a further hole may well be held like the one before it, but this method can't show how deeply. At the level (−1/−2) the hole is localised on a single Cu (one with 2 O neighbours). Its energy is taken from the orbital that it empties, in the distorted cell with that orbital filled, since r²SCAN would spread it out, and moves with the valence-band top from r²SCAN to HSE06. It isn't known whether the defect can turn positive.", "At a charge of −2, its 6 nearest O (at first 2.47 to 2.62 Å away) move about 0.2 Å outwards. At a charge of −1 the defect has the localised hole. 68% of its orbital is on one Cu, with 28% in all on two O nearby. The Cu's 2 bonds to O, of 1.81 Å, shorten by 0.07 Å. The angle between those two bonds closes from 177° to 165°.", "These energies put the crystal 2 meV per atom above its competing phases of other formulas, which is within the functional's error, so it is taken as level with them, which narrows the chemical potentials' range or fixes them.", "At a charge of −1 the defect can capture an electron from the conduction-band bottom, which frees 2.22 eV. The atoms then move, by 2.8 amu^½ Å in mass-weighted distance, and give 0.77 eV to phonons, so the emission peaks at 1.45 eV. Of that relaxation, 0.28 eV is the correction for the cell's size, mostly for the ions' polarisation beyond it. The motion and its forces are only those within the cell. By the forces that set off that motion, the phonons' mean energy is 55 meV, and so the Huang–Rhys factor is 14. That makes the band 0.48 eV wide at half its height in the cold, and 0.55 eV at 300 K. The two states' parabolas cross 0.69 eV up, which is the classical barrier to capture without light. Any error in HSE06's gap passes into these energies. Stiff modes rule the phonons' mean energy, so the Huang–Rhys factor is a lower bound. In our tests in GaN, this method's emission peaks were 0.15 to 0.9 eV too low.", "These further numbers aren't settled. A state at a charge of +1 isn't counted, since this method can't put a further, loosely held hole on the same footing as the trapped first one. If it is counted, then by r²SCAN's own states, at +2, +1, 0, −1 and −2, without the trapped one, the metastable (0/−1) lies 0.39 eV above the valence-band top, and (+1/−2) lies 0.60 eV above the valence-band top. A carrier in a wide orbital is counted from its band edge there, and moves with it from r²SCAN to HSE06. The energy of so spread a hole depends on the cell. At its one k-point, the perfect crystal's highest filled level lies 0.05 eV below the valence-band top.", "By this method a hole also traps itself in the perfect crystal, by 0.60 eV, so no more than the rest of its depth binds it to the defect.", "These numbers aren't settled, and are only for information. With the Fermi level at the valence-band top, the formation energy came out at 3.93 eV or less at a charge of 0. A bound isn't a run's energy, but that of the next charge with a weakly bound carrier added.", "O₂ is taken as no richer than at 1000 K and 1 bar, and all else is at 0 K. With the Fermi level less than 0.86 eV below the conduction-band bottom its energy is below zero, so it would form until it had pushed the Fermi level back.", "HSE06 often makes so wide a gap too narrow, by a few tenths of an eV or, in the widest, by over 2 eV, so levels may lie further from one edge or both than is given, and one just inside the true gap may be missed. The edges' error also passes into the formation energies of charged states, and of those with a shallow or localised carrier."]}, "run_times": {"this_property": ["Our DFT code, r²SCAN single point (29 atoms, 40 k-points): 28 s on 4 vCPUs (AMD EPYC).", "Our DFT code, HSE06 single point with band energies (29 atoms, 40 k-points, bands at 2 k-points): 4.3 min on 32 vCPUs (AMD EPYC).", "Our DFT code, r²SCAN single point with band energies (29 atoms, 60 k-points, bands at 4 k-points): 11 s on 16 vCPUs (AMD EPYC).", "Our DFT code, r²SCAN DFPT Γ-point phonons, permittivity and Born charges with their ground state (29 atoms, 40 k-points, further k-points of its own for the field's response): 3.1 min on 16 vCPUs (AMD EPYC).", "pydefect, finite-size charge corrections, 33 runs: 2 to 8 s each on 4 vCPUs, summing to 96 s.", "Its runs, timed or not, include those on the perfect crystal, and any on an element, but not those behind its hull of competing phases."]}}